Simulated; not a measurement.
{"formula": "GdMn2O5", "space_group": "Pbam", "property": "effective masses", "method": {"name": "r²SCAN+U without spin–orbit coupling or phonons, as the bare bands' conductivity masses, averaged over each edge's carriers at 300 K", "program": "The DFT code and BoltzTraP2 26.3.1"}, "notes": ["A carrier's mass is the harmonic mean over directions.", "The distance to the next band is the least at one k-point, among the states within 0.1 eV of the edge.", "Spin–orbit coupling on its heavy atoms can change the masses markedly.", "The moments are held in their order, which a real crystal may have lost at 300 K. Another order, even of nearly the same energy, can halve or double a heavy mass.", "Values are capped at 50 mₑ. A heavier mass is only rough, and the interpolation's noise can make it far too light.", "These masses can depend strongly on the U, and with the same U two codes differed by a quarter in one of our tests. Real carriers in such a crystal may hop as small polarons, which are left out.", "The remaining notes are on the crystal's structure and ground state.", "In our tests on oxides, the gap in r²SCAN with a U missed measured ones by 0.5 eV on average, and was about as often too wide as too narrow.", "r²SCAN+U can choose the wrong magnetic order, or give one to a crystal that really has none."], "caution": "Some of these results are doubtful; see the notes after them.", "values": {"electron_mass_mₑ": 4.7, "electron_masses_by_direction_mₑ": {"along c": 1.8, "along a": 20, "along b": 24}, "electron_density_of_states_mass_mₑ": 4.4, "effective_density_of_conduction_states_at_300_K_per_cm3": 2.3e+20, "distance_to_the_next_conduction_band_of_its_spin_eV": 0.0, "hole_mass_mₑ": 6.5, "hole_masses_by_direction_mₑ": {"along a": 4.2, "along c": 4.5, "along b": "over 50"}, "hole_density_of_states_mass_mₑ": 6.8, "effective_density_of_valence_states_at_300_K_per_cm3": 4.5e+20, "distance_to_the_next_valence_band_of_its_spin_eV": 0.0}, "structure": {"cell": {"a": 7.352, "b": 8.552, "c": 5.701}, "sites": [["Gd", "4g", 0.1388, 0.3281, 0], ["Mn", "4e", 0, 0, 0.2558], ["Mn", "4h", 0.0881, 0.6501, 0.5], ["O", "4f", 0, 0.5, 0.2741], ["O", "4g", 0.1605, 0.0542, 0], ["O", "4h", 0.1513, 0.0657, 0.5], ["O", "8i", 0.1029, 0.7943, 0.2454]], "relaxed_in": "r²SCAN+U (U = 1.7 eV on Mn)", "starting_structure": "a measured one from the Crystallography Open Database"}, "ground_state": {"method": "r²SCAN+U", "program": "dft", "energy_above_hull_meV_per_atom": 0, "magnetic_order": "antiferromagnetic"}, "notes_on_the_results": {"notes": ["Holes: 4.25 mₑ along a, 4.53 along c and 380 along b, with a harmonic mean of 6.54. Their density-of-states mass, with all bands and valleys, is 6.81 mₑ. At the edge's own wavevector, the next band of its spin lies 0.12 eV lower. Among the states within 0.1 eV of the edge, that vertical distance falls to zero.", "The gap of these bands, 1.78 eV, is well under HSE06's, 3.08, but HSE06 can overstate the gaps of such compounds, so either may be the nearer.", "The magnetic cell is twice as large as the crystal's primitive cell. That folds the bands, so the next band can be the same one, brought from another wavevector."], "on_the_method": {"known_error": "We have no test on magnets or on bands as narrow as its electrons' and holes', whose masses depend strongly on the functional and the U, and whose real carriers often hop as small polarons."}}, "run_times": {"this_property": ["r²SCAN+U single point with band energies, 10 runs (64 atoms, 60 k-points, spin-polarised): from 1.7 min (bands at 1 k-point) to 8.7 min (bands at 108 k-points) on 16 vCPUs, summing to 60 min.", "BoltzTraP2, band interpolation and Boltzmann transport (64 atoms, 20 bands, 225 irreducible k-points): 5 s on 4 vCPUs (AMD EPYC).", "Together these used 16 vCPU-hours."]}}